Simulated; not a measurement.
{"formula": "C13H13FN2OS", "space_group": "P-1", "property": "electric field gradients and quadrupole couplings", "method": {"name": "r²SCAN+rVV10", "program": "dft", "known_error": "In our tests on 74 crystals, 83 quadrupole couplings of various elements lay typically 10% from the measured ones, and within 25% four times in five, though small ones can be far off."}, "notes": ["The gradients are for atoms at rest. Vzz is the tensor's principal value of largest size. A coupling is the size of eQVzz/h, for the isotope's tabulated quadrupole moment Q (Stone, IAEA, INDC(NDS)-0833, 2021). A site's number counts its element's sites in the structure's order.", "Our tests had no ²H, and no ¹⁴N in a molecule. Where water or a CH₃, NH₃ or NH₄ group turns, a measured coupling is an average, and can be far smaller.", "The remaining notes are on the crystal's structure and ground state.", "In a crystal of molecules, the gap in r²SCAN+rVV10 was typically 35 to 45% narrower than by G₀W₀ in our tests."], "caution": "Some of these results are doubtful; see the notes after them.", "values": {"sites": {"C1": {"Vzz_1e21_V_per_m2": 2.14, "asymmetry": 0.25}, "C2": {"Vzz_1e21_V_per_m2": -0.68, "asymmetry": 0.12}, "C3": {"Vzz_1e21_V_per_m2": 2.74, "asymmetry": 0.13}, "C4": {"Vzz_1e21_V_per_m2": 0.77, "asymmetry": 0.97}, "C5": {"Vzz_1e21_V_per_m2": 3.06, "asymmetry": 0.53}, "C6": {"Vzz_1e21_V_per_m2": 4.61, "asymmetry": 0.25}, "C7": {"Vzz_1e21_V_per_m2": 2.31, "asymmetry": 0.45}, "C8": {"Vzz_1e21_V_per_m2": -4.49, "asymmetry": 0.87}, "C9": {"Vzz_1e21_V_per_m2": 2.5, "asymmetry": 0.64}, "C10": {"Vzz_1e21_V_per_m2": -3.4, "asymmetry": 0.74}, "C11": {"Vzz_1e21_V_per_m2": 3.11, "asymmetry": 0.07}, "C12": {"Vzz_1e21_V_per_m2": 1.36, "asymmetry": 0.55}, "C13": {"Vzz_1e21_V_per_m2": 2.14, "asymmetry": 0.29}, "H1": {"Vzz_1e21_V_per_m2": 2.78, "asymmetry": 0.03, "isotope": "2H", "quadrupole_coupling_size_MHz": 0.192, "highest_NQR_line_MHz": 0.145}, "H2": {"Vzz_1e21_V_per_m2": 2.81, "asymmetry": 0.01, "isotope": "2H", "quadrupole_coupling_size_MHz": 0.194, "highest_NQR_line_MHz": 0.146}, "H3": {"Vzz_1e21_V_per_m2": 2.99, "asymmetry": 0.2, "isotope": "2H", "quadrupole_coupling_size_MHz": 0.207, "highest_NQR_line_MHz": 0.165}, "H4": {"Vzz_1e21_V_per_m2": 2.89, "asymmetry": 0.07, "isotope": "2H", "quadrupole_coupling_size_MHz": 0.2, "highest_NQR_line_MHz": 0.153}, "H5": {"Vzz_1e21_V_per_m2": 2.84, "asymmetry": 0.03, "isotope": "2H", "quadrupole_coupling_size_MHz": 0.196, "highest_NQR_line_MHz": 0.149}, "H6": {"Vzz_1e21_V_per_m2": 2.86, "asymmetry": 0.07, "isotope": "2H", "quadrupole_coupling_size_MHz": 0.198, "highest_NQR_line_MHz": 0.152}, "H7": {"Vzz_1e21_V_per_m2": 2.56, "asymmetry": 0.03, "isotope": "2H", "quadrupole_coupling_size_MHz": 0.177, "highest_NQR_line_MHz": 0.134}, "H8": {"Vzz_1e21_V_per_m2": 2.73, "asymmetry": 0.03, "isotope": "2H", "quadrupole_coupling_size_MHz": 0.189, "highest_NQR_line_MHz": 0.143}, "H9": {"Vzz_1e21_V_per_m2": 2.9, "asymmetry": 0.04, "isotope": "2H", "quadrupole_coupling_size_MHz": 0.2, "highest_NQR_line_MHz": 0.152}, "H10": {"Vzz_1e21_V_per_m2": 3.02, "asymmetry": 0.2, "isotope": "2H", "quadrupole_coupling_size_MHz": 0.208, "highest_NQR_line_MHz": 0.167}, "H11": {"Vzz_1e21_V_per_m2": 2.77, "asymmetry": 0.07, "isotope": "2H", "quadrupole_coupling_size_MHz": 0.192, "highest_NQR_line_MHz": 0.147}, "H12": {"Vzz_1e21_V_per_m2": 2.71, "asymmetry": 0.08, "isotope": "2H", "quadrupole_coupling_size_MHz": 0.188, "highest_NQR_line_MHz": 0.144}, "H13": {"Vzz_1e21_V_per_m2": 2.9, "asymmetry": 0.07, "isotope": "2H", "quadrupole_coupling_size_MHz": 0.201, "highest_NQR_line_MHz": 0.154}, "O": {"Vzz_1e21_V_per_m2": -17.6, "asymmetry": 0.04, "isotope": "17O", "quadrupole_coupling_size_MHz": 10.9, "highest_NQR_line_MHz": 3.26}, "N1": {"Vzz_1e21_V_per_m2": -7.28, "asymmetry": 0.38, "Vzz_axis": "at 84° to the line to its nearest atom, an H", "isotope": "14N", "quadrupole_coupling_size_MHz": 3.6, "highest_NQR_line_MHz": 3.04}, "N2": {"Vzz_1e21_V_per_m2": -6.4, "asymmetry": 0.49, "Vzz_axis": "at 89° to the line to its nearest atom, an H", "isotope": "14N", "quadrupole_coupling_size_MHz": 3.16, "highest_NQR_line_MHz": 2.76}, "S": {"Vzz_1e21_V_per_m2": 20.7, "asymmetry": 0.6, "isotope": "33S", "quadrupole_coupling_size_MHz": 34.8, "highest_NQR_line_MHz": 18.4}, "F": {"Vzz_1e21_V_per_m2": 27.2, "asymmetry": 0.17}}}, "structure": {"cell": {"a": 7.091, "b": 7.985, "c": 12.294, "alpha": 104.19, "beta": 92.52, "gamma": 107.24}, "sites": [["C", "2i", -0.0152, 0.206, 0.0585], ["C", "2i", 0.013, 0.0661, 0.6692], ["C", "2i", 0.0394, 0.8406, 0.8402], ["C", "2i", 0.0277, 0.6117, 0.2754], ["C", "2i", 0.0982, 0.1335, 0.347], ["C", "2i", 0.1082, 0.8155, 0.3014], ["C", "2i", 0.1252, 0.1801, 0.2346], ["C", "2i", 0.1766, 0.2721, 0.0336], ["C", "2i", 0.2017, 0.8045, 0.5832], ["C", "2i", 0.213, 0.1177, 0.6629], ["C", "2i", 0.3157, 0.2457, 0.2057], ["C", "2i", 0.3552, 0.3063, 0.69], ["C", "2i", 0.3431, 0.2919, 0.1042], ["H", "2i", 0.0639, 0.4352, 0.6622], ["H", "2i", 0.0644, 0.4439, 0.8067], ["H", "2i", 0.0739, 0.3799, 0.4515], ["H", "2i", 0.1408, 0.8112, 1.0014], ["H", "2i", 0.1524, 0.5585, 0.2709], ["H", "2i", 0.189, 0.894, 0.8198], ["H", "2i", 0.2461, 0.1667, 0.3925], ["H", "2i", 0.3374, 0.3721, 0.6237], ["H", "2i", 0.3323, 0.39, 0.769], ["H", "2i", 0.4544, 1.0241, 0.6361], ["H", "2i", 0.4434, 0.2611, 0.2638], ["H", "2i", 0.5073, 0.3024, 0.6964], ["H", "2i", 0.4898, 0.3431, 0.0799], ["O", "2i", 0.2871, 0.8867, 0.2955], ["N", "2i", 0.0057, 0.7547, 0.5832], ["N", "2i", 0.3027, 0.9854, 0.6291], ["S", "2i", 0.326, 0.6602, 0.528], ["F", "2i", 0.2026, 0.3175, 0.9349]], "relaxed_in": "r²SCAN+rVV10", "starting_structure": "a measured one from the Crystallography Open Database"}, "ground_state": {"method": "r²SCAN+rVV10", "program": "dft", "energy_above_hull_meV_per_atom": 215, "magnetic_order": "none"}, "notes_on_the_results": {"notes": ["By Löwdin's projections, N1's p orbital along the axis of Vzz holds 1.58 electrons, and the two across it 1.23 each on average; N2's p orbital along the axis of Vzz holds 1.56 electrons, and the two across it 1.24 each on average. These counts move charge from anions to cations, so they compare only between sites with like neighbours, and to about 0.03 electron. In our tests such counts followed large changes of a gradient, but not always those of about 10%.", "Where the asymmetry is near 1, Vzz's sign and axis say little."]}, "run_times": {"this_property": ["r²SCAN+rVV10 single point with electric field gradients (62 atoms, 80 k-points): 40 s on 16 vCPUs (Intel Xeon).", "r²SCAN+rVV10 single point (62 atoms, 80 k-points): 82 s on 16 vCPUs (Intel Xeon).", "Together these used 33 vCPU-minutes."]}}